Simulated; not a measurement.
{"formula": "AuCl3", "space_group": "P2_1/c", "property": "relaxed structure and ground state", "method": {"name": "revPBE", "program": "dft", "in_general": "The crystal is relaxed with density functional theory in a plane-wave PAW code, using revPBE, a GGA functional, with spin. DFT starts from a learned potential's guess (PET-MAD or PET-OMat) where that lies near the starting structure, and from the starting structure too where the guess goes far. A few collinear magnetic orders are tried wherever a moment survives, and the relaxation keeps the starting symmetry unless such an order lowers it. All this is at 0 K, for perfectly ordered crystals, without zero-point energy, spin–orbit coupling, a Hubbard U or long-range dispersion forces."}, "caution": "Some of these results are doubtful; see the notes after them.", "structure": {"cell": {"a": 8.439, "b": 12.941, "c": 8.786, "beta": 118.3}, "sites": [["Au", "4e", 0.009, 0.0814, 0.1648], ["Cl", "4e", 0.2024, 0.6534, 0.2763], ["Cl", "4e", 0.2172, 0.001, 0.0892], ["Cl", "4e", 0.2366, 0.1557, 0.4034]], "relaxed_in": "revPBE", "starting_structure": "a measured one from the Crystallography Open Database", "before_relaxation": {"space_group": "P2_1/c", "cell": {"a": 6.57, "b": 11.04, "c": 6.44, "beta": 113.3}, "sites": [["Au", "4e", 0.0415, 0.0868, 0.2337], ["Cl", "4e", 0.18, 0.662, 0.105], ["Cl", "4e", 0.258, 0.003, 0.059], ["Cl", "4e", 0.335, 0.169, 0.509]]}}, "values": {"volume_Å3_per_atom": 52.8, "density_g_per_cm3": 2.38, "formation_energy_eV_per_atom": -0.309, "band_gap_eV": 1.5, "least_direct_gap_eV": 1.5, "magnetic_order": "none"}, "measured": ["The calculation began from the structure of COD 2310075 (Clark et al., Acta Crystallographica, 1958, doi:10.1107/S0365110X58000694)."], "notes_on_the_results": {"notes": ["Relaxed AuCl₃: space group P2_1/c, 16 atoms in the primitive cell, 52.80 Å³ per atom, 2.38 g/cm³", "Neighbours: Au has 4 Cl (2 at 2.28 and 2 at 2.39 Å) [AuCl₄ square, angles 85 to 92°]. Cl1 has 1 Au at 2.28 Å. Cl2 has 2 Au at 2.39 Å (95° apart). Cl3 has 1 Au at 2.28 Å. The shortest Au–Au distance is 3.53 Å.", "The strongest bonds, judged by their lengths, form separate Au₂Cl₆ groups, and the shortest contact between those is Cl–Cl at 4.76 Å.", "DFT ends in this structure both from the starting structure and from a learned potential's guess.", "Formation energy: −0.309 eV per atom, from fcc Au (space group Fm-3m) and Cl₂ molecules.", "Magnetism: no moments survive from a start with parallel spins.", "Band gap (revPBE): 1.50 eV, direct, at Γ. The valence bands are as high at the zone-boundary point k = (0.5, 0, 0), to within 0.01 eV. Here k is in the reciprocal axes of the conventional cell."], "on_the_method": {"caveats": ["Its layers, chains or molecules are all but unbound in this functional, so its volume probably depends on where the relaxation stopped."]}}, "run_times": {"this_calculation": ["revPBE single point, 2 runs (16 atoms, spin-polarised): 14 s (20 k-points) and 15 s (24 k-points) on 4 vCPUs (AMD EPYC).", "revPBE relaxation, 4 runs (16 atoms): from 9 s (8 k-points, 2 steps) to 1.7 min (20 k-points, 22 steps) on 4 vCPUs (AMD EPYC), summing to 3.5 min.", "revPBE relaxation, 2 runs (16 atoms, 2 steps): 5 s (16 k-points) and 9 s (48 k-points) on 16 vCPUs (AMD EPYC).", "revPBE single point with band energies (16 atoms, 16 k-points, bands at 49 k-points): 10 s on 16 vCPUs (AMD EPYC).", "revPBE single point with band energies (16 atoms, 16 k-points, bands at 20 k-points): 15 s on 4 vCPUs (AMD EPYC).", "Together these used 23 vCPU-minutes."]}}